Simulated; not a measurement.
{"formula": "Y2Cu", "space_group": "I4/mmm", "property": "relaxed structure and formation energy", "method": {"name": "r²SCAN", "program": "dft", "known_error": "On alloys and other crystals with few anions or none in our tests, it missed measured formation enthalpies by 0.05 eV per atom and volumes by 1.5% on average. Its competing phases and elements may have used any of our builds. Put on one zero, their energies agreed within 0.13 meV per atom in nine of ten, but about one magnetic run in fifty ended in another state."}, "notes": ["A learned potential took the relaxation's first steps, and DFT finished it. No distortion of lower symmetry was looked for, except any that an order of spins or orbitals brings, so the crystal may be unstable against one.", "The hull is built from a list of measured and predicted phases of these elements, in the same method. Most of those were relaxed by a learned potential and then loosely by DFT, which in a few left the potential's cell as it was.", "In our tests the cohesive energies of 22 transition metals missed by 0.4 eV per atom on average, and a compound carries its elements' errors in proportion.", "The states at the Fermi level are averaged over about 0.1 eV.", "The formation energy is relative to hcp Y (ferromagnetic in r²SCAN, unlike the real metal; the moments lower that metal by about 40 meV per Y atom) and fcc Cu."], "values": {"formation_energy_eV_per_atom": -0.112, "energy_above_hull_meV_per_atom": 49, "cohesive_energy_eV_per_atom": 4.16, "band_gap_eV": 0.0, "states_at_fermi_level_per_eV_per_atom": 1.09, "unenhanced_sommerfeld_coefficient_mJ_per_K2_per_mol_of_atoms": 2.57, "density_g_per_cm3": 5.25, "volume_Å3_per_atom": 25.43, "magnetic_order": "none", "dimensions_of_bonding": 3, "is_polar": false, "nearest_neighbours_Å": {"Y–Cu": 2.98}, "neighbours": {"Y": "4 Cu at 2.98 Å and 9 Y (1 at 3.34, 4 at 3.49 and 4 at 3.83 Å)", "Cu": "8 Y at 2.98 Å [cube]"}, "shortest_distances_of_other_pairs_Å": {"Cu–Cu": 3.49}, "lowest_mixture_of_other_formulas": [{"formula": "YCu", "space_group": "Pnma", "share_of_atoms": 0.667, "formation_energy_eV_per_atom": -0.242, "structure_is_from": "the Materials Project"}, {"formula": "Y", "share_of_atoms": 0.333}], "energy_above_that_mixture_meV_per_atom": 49}, "structure": {"cell": {"a": 3.487, "c": 12.553}, "sites": [["Y", "4e", 0, 0, 0.3668], ["Cu", "2a", 0, 0, 0]], "relaxed_in": "r²SCAN", "before_relaxation": {"source": "a calculated one from the Alexandria database", "space_group": "I4/mmm", "cell": {"a": 3.488, "c": 12.478}, "sites": [["Y", "4e", 0, 0, 0.3619], ["Cu", "2a", 0, 0, 0]]}}, "notes_on_the_results": {"notes": ["Another structure of this formula, one built by analogy with a form of Y₂Au, in space group Pnma, lies 46 meV per atom below the crystal. That structure has a formation energy of −0.159 eV per atom and 24.7 Å³ per atom, and is listed with 12 atoms in its primitive cell. On its own mesh of k-points, that structure's gap is zero in r²SCAN.", "No lower state came from starting with parallel or opposed spins. The first, coarse run had moments, which died in the relaxation."]}, "run_times": {"relaxation_and_ground_state": ["The learned potential PET-MAD, first guess at the structure, which DFT may not use (3 atoms): 8 s on 4 vCPUs (AMD EPYC).", "r²SCAN single point, 15 runs: from 5 s (3 atoms, 576 k-points, light settings) to 29 s (6 atoms, 288 k-points, spin-polarised, light settings) on 4 vCPUs (Intel Xeon), summing to 3.9 min.", "r²SCAN relaxation, 2 runs (3 atoms, 512 k-points, spin-polarised): 28 s (7 steps) and 39 s (6 steps) on 4 vCPUs (Intel Xeon).", "r²SCAN relaxation (3 atoms, 3,087 k-points, 5 steps): 14 s on 16 vCPUs (Intel Xeon).", "r²SCAN single point with band energies (3 atoms, 576 k-points, bands at 255 k-points): 13 s on 4 vCPUs (Intel Xeon).", "Together these used 25 vCPU-minutes."]}}